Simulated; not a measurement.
{"formula": "Ba3Te2S", "space_group": "P-3m1", "property": "Seebeck coefficient against doping and temperature", "of": {"carriers": "holes"}, "method": {"name": "Boltzmann equation at a constant relaxation time, on HSE06's bands with spin–orbit coupling, as our own script fitted them to its levels and r²SCAN's", "program": "The DFT code and BoltzTraP2 26.3.1", "known_error": "In our only tests with gaps over 1 eV in r²SCAN, on three oxides and TiCoSb, whose gaps reach 2.2 eV, it fell short of all 14 measured coefficients, typically by a third. Our checks add no k-points between the lines that a note describes, so a value can occasionally be off by several times what they show, above all where many bands cross near an edge, as in a supercell."}, "notes": ["Each mass is that of one parabolic band with as many holes and the same conductivity or Seebeck coefficient.", "The values without an axis are for grains of all orientations side by side.", "While one sign of carrier conducts, the coefficient depends on how the relaxation time changes with energy, and not on its length. The second set of values has scattering in proportion to the density of states, which in doped crystals missed measurements by more, nearly always falling short, and sometimes had the wrong sign.", "Doping only moves the Fermi level in the static crystal's bands, which is crude at 10²¹ per cm³. Phonon drag and polarons are left out, and whether the crystal can be so doped or so heated isn't calculated.", "The remaining notes are on the crystal's structure and ground state.", "The gap in r²SCAN+rVV10 is typically 20 to 30% too narrow, by our tests.", "With spin–orbit coupling a gap in r²SCAN+rVV10 is usually too narrow, so it needn't be nearer the real one than the gap without."], "structure": {"cell": {"a": 4.8, "c": 11.829}, "sites": [["Ba", "1a", 0, 0, 0], ["Ba", "2d", "1/3", "2/3", 0.3535], ["Te", "2d", "1/3", "2/3", 0.8234], ["S", "1b", 0, 0, 0.5]], "relaxed_in": "r²SCAN+rVV10", "starting_structure": "a calculated one from the Open Quantum Materials Database"}, "values": {"net_doping_per_cm3": [1e+18, 1e+19, 1e+20, 1e+21], "seebeck_coefficient_microvolt_per_K": {"300 K": [413, 225, 92, 35], "600 K": [536, 342, 174, 78], "900 K": [620, 423, 241, 113]}, "seebeck_coefficient_with_scattering_by_density_of_states_microvolt_per_K": {"300 K": [344, 156, 25, -2], "600 K": [445, 251, 83, 6], "900 K": [516, 319, 137, 22]}, "seebeck_coefficient_by_axis_microvolt_per_K": {"a": {"300 K": [413, 226, 95, 35], "600 K": [540, 346, 178, 79], "900 K": [624, 427, 245, 116]}, "c": {"300 K": [410, 222, 76, 40], "600 K": [519, 324, 153, 70], "900 K": [597, 400, 218, 91]}}, "conductivity_over_relaxation_time_1e18_per_ohm_m_s": {"300 K": [0.048, 0.46, 3.4, 20], "600 K": [0.035, 0.35, 3.0, 19], "900 K": [0.028, 0.27, 2.5, 18]}, "conductivity_over_relaxation_time_by_axis_1e18_per_ohm_m_s": {"a": {"300 K": [0.059, 0.56, 4.3, 26], "600 K": [0.044, 0.43, 3.7, 25], "900 K": [0.035, 0.35, 3.2, 23]}, "c": {"300 K": [0.026, 0.25, 1.8, 8.3], "600 K": [0.018, 0.17, 1.4, 7.5], "900 K": [0.013, 0.13, 1.1, 6.6]}}, "undoped_seebeck_coefficient_microvolt_per_K": {"900 K": -568}, "undoped_seebeck_coefficient_with_scattering_by_density_of_states_microvolt_per_K": {"900 K": -354}, "undoped_seebeck_coefficient_by_axis_microvolt_per_K": {"a": {"900 K": -436}, "c": {"900 K": -916}}, "undoped_conductivity_over_relaxation_time_1e18_per_ohm_m_s": {"900 K": 2.3e-05}, "undoped_conductivity_over_relaxation_time_by_axis_1e18_per_ohm_m_s": {"a": {"900 K": 2.5e-05}, "c": {"900 K": 1.9e-05}}, "undoped_carriers_of_each_sign_per_cm3": {"900 K": 240000000000000.0}, "fermi_level_below_the_valence_band_top_eV": {"300 K": [-0.06, 0.01, 0.11, 0.34], "600 K": [-0.19, -0.07, 0.08, 0.32], "900 K": [-0.35, -0.17, 0.02, 0.29]}, "conductivity_mass_in_electron_masses": {"300 K": [0.59, 0.62, 0.82, 1.4], "600 K": [0.8, 0.82, 0.95, 1.5], "900 K": [1.0, 1.0, 1.1, 1.6]}, "seebeck_mass_in_electron_masses": {"300 K": [0.53, 0.55, 0.7, 1.2], "600 K": [0.7, 0.71, 0.82, 1.3], "900 K": [0.89, 0.9, 0.97, 1.4]}, "highest_power_factor_over_relaxation_time_1e10_W_per_m_K2_s": {"300 K": 3.0, "600 K": 12, "900 K": 23}, "doping_at_that_power_factor_per_cm3": {"300 K": 4e+20, "600 K": 1e+21, "900 K": 1e+21}, "seebeck_coefficient_at_that_power_factor_microvolt_per_K": {"300 K": 56, "600 K": 78, "900 K": 113}, "with_a_coefficient_of_at_least_100_microvolt_per_K": {"highest_power_factor_over_relaxation_time_1e10_W_per_m_K2_s": {"300 K": 2.9, "600 K": 11}, "doping_at_that_power_factor_per_cm3": {"300 K": 6e+19, "600 K": 5e+20}, "seebeck_coefficient_at_that_power_factor_microvolt_per_K": {"300 K": 111, "600 K": 101}}, "gap_of_these_bands_eV": 2.02}, "ground_state": {"method": "r²SCAN+rVV10", "program": "dft", "energy_above_hull_meV_per_atom": 28, "magnetic_order": "none"}, "notes_on_the_results": {"notes": ["The bands are r²SCAN's, corrected by a fit to HSE06's own levels at 38 k-points. Near the edges the fit misses a point that is left out of it by about 1 meV, on average.", "The bands have a gap of 2.02 eV, against a gap of 1.68 eV in r²SCAN with spin–orbit coupling.", "Within 0.3 eV of their top, the valence bands have maxima at Γ (one valley) and at Γ (one valley, 0.19 eV lower).", "The sums count the calculated bands' states within 1.2 eV of the band edges, with BoltzTraP2's limit on the Fermi function's argument (fd._FD_XMAX) set to 60. For the second set, our script finds the mean squared velocity at each energy in bins of 0.005 meV, on up to eight randomly shifted k-meshes.", "BoltzTraP2 interpolated the bands from 469 k-points that symmetry leaves distinct, and misses further points near the edges by about 1 meV. The crystal's lattice planes lie up to 11.8 Å apart, so each k-point near a band edge was put on a line of 12 across the zone, at right angles to those planes. As a check, the sums were repeated with lines of half as many, and with a Fourier series that is smoother from one line to the next, each time with other random shifts. That changes the given tables of Seebeck coefficients and conductivities by 1% or less, with a coefficient's size taken as at least 86 μV/K and at most 500.", "The undoped values hang on the gap, and the coefficient above all on the assumption that electrons and holes have the same relaxation time. At 900 K they hold only for a perfect crystal, since a real one's defects can outnumber so few carriers. At 300 and 600 K so few carriers cross the gap that they aren't given.", "The highest power factor is sought among the dopings of 10¹⁷ to 10²¹ per cm³ that give the coefficient the carriers' own sign, and leave the Fermi level within 0.5 eV of the gap. At 600 and 900 K it is still rising at one of those limits. At 300 and 600 K its coefficient is under 100 μV/K in size, so the carriers' own conduction of heat would leave a poor thermoelectric."]}, "run_times": {"this_property": ["r²SCAN single point, 2 runs (6 atoms): 7 s (50 k-points) and 9 s (243 k-points) on 4 vCPUs (AMD EPYC).", "r²SCAN single point with band energies, 2 runs (6 atoms, 50 k-points): 7 s (bands at 20 k-points) and 9 s (bands at 52 k-points) on 4 vCPUs (AMD EPYC).", "r²SCAN+SOC single point with band energies, 3 runs (6 atoms, 50 k-points): from 9 s (bands at 31 k-points) to 20 s (bands at 116 k-points) on 16 vCPUs (AMD EPYC), summing to 47 s.", "r²SCAN+SOC single point with band energies (6 atoms, 50 k-points, bands at 7 k-points): 21 s on 4 vCPUs (Intel Xeon).", "Gaussian-process model of a hybrid's correction to the bands, 3 runs: 1 s each on 4 vCPUs (Intel Xeon), summing to 3 s.", "HSE06+SOC single point with band energies, 2 runs (6 atoms, 36 k-points, light settings): 78 s (bands at 18 k-points) and 1.7 min (bands at 13 k-points) on 16 vCPUs.", "r²SCAN+SOC single point with band energies, 2 runs (6 atoms, 50 k-points): 49 s (bands at 146 k-points) and 50 s (bands at 145 k-points) on 16 vCPUs (Intel Xeon).", "BoltzTraP2, band interpolation and Boltzmann transport, 3 runs (6 atoms, 7 bands): from 13 s (469 irreducible k-points) to 15 s (364 irreducible k-points) on 4 vCPUs (Intel Xeon), summing to 42 s.", "BoltzTraP2, band interpolation and search for valleys (6 atoms, 7 bands, 184 irreducible k-points): 3 s on 4 vCPUs (Intel Xeon).", "Together these used 93 vCPU-minutes."]}}